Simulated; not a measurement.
{"formula": "BaSr2CaRh", "space_group": "P4/mmm", "property": "orbital make-up of the electronic states", "method": {"name": "r²SCAN, with Löwdin's projections of the states", "program": "our DFT code", "known_error": "In our tests on 61 crystals, our DFT code and VASP agreed within 0.05 eV on a centre and 1 point on a share nine times in ten, but another choice of orbitals often changes a share by 10 to 60% of itself, and typically moves a centre by 0.1 eV, or by 0.3 for an early metal's d and 0.7 for a metal's p."}, "notes": ["Our DFT code projects the states on free atoms' orbitals, made orthogonal by Löwdin's method, and our own script averages over energy, so counts and shares are approximate.", "A shell's centre is the mean energy of the middle 80% of its filled states, over all its element's atoms, and its marks are the means around their 10% and 90% points. Its count includes its share of the bonds, so a formally empty shell has one too.", "Energies are from the Fermi level, and states are counted down to −12 eV, or −17 for Ba 5p. A shell may have gaps between its marks, so its centre is a mean and needn't be a level. Weight in a distant band can pull a mark far out, and the centre too.", "Densities of states are of both spins, and are converged to about 5%, except beside narrow peaks and in dips. Those at the Fermi level are averaged over about 0.1 eV, so beside a steep edge they take in its tail.", "The rest of the states lies in shells that aren't named, such as most elements' outer s, or in no orbital, as between the atoms. Most metals' empty p shells aren't projected on, so their neighbours' counts and shares take in part of that weight.", "The empty d shells of Ba, Sr and Ca are projected on for the shares, and not for the counts.", "The d shells of Ba, Sr and Ca are wide enough to take in part of the neighbours' states, so their weight at the Fermi level can be too high.", "These states are calculated without spin–orbit coupling, which would split Ba 5p.", "The remaining notes are on the crystal's structure and ground state.", "r²SCAN can give a metal moments that are too large, or that the real one lacks, and can choose the wrong order."], "caution": "The crystal's structure or ground state is in some doubt; see the notes after the results.", "values": {"filled_shells": {"Ba 5p": {"electrons_per_atom": 6.0, "centre_eV": -14.91, "lower_mark_eV": -15.0, "upper_mark_eV": -14.8}, "Rh 4d": {"electrons_per_atom": 9.1, "centre_eV": -1.63, "lower_mark_eV": -1.8, "upper_mark_eV": -1.2}}, "states_at_the_fermi_level_per_eV_per_atom": 0.55, "mean_states_per_eV_per_atom_in_ranges_from_the_fermi_level": {"−1.5 to 0 eV": 0.87, "−0.3 to 0 eV": 0.62, "0 to 0.3 eV": 0.64, "0 to 1.5 eV": 1.09}, "shares_at_the_fermi_level_percent": {"Sr 4d": 32, "Ba 5d": 24, "Ca 3d": 9, "Rh 4d": 4, "the rest": 30}, "states_at_the_fermi_level_per_eV_per_atom_of_its_element": {"Ba 5d": 0.66, "Sr 4d": 0.45, "Ca 3d": 0.25, "Rh 4d": 0.12}}, "structure": {"cell": {"a": 6.008, "c": 5.765}, "sites": [["Ba", "1a", 0, 0, 0], ["Sr", "2e", 0, 0.5, 0.5], ["Ca", "1c", 0.5, 0.5, 0], ["Rh", "1d", 0.5, 0.5, 0.5]], "relaxed_in": "r²SCAN", "starting_structure": "a calculated one from the Alexandria database"}, "ground_state": {"method": "r²SCAN", "program": "our DFT code", "energy_above_hull_meV_per_atom": 61, "magnetic_order": "ferromagnetic", "kind_of_order_is_decided_in_this_method": false}, "notes_on_the_results": {"notes": ["Within 1.5 eV of the Fermi level the density of states, per eV and atom and averaged over about 0.1 eV, is highest (2.14) at the lower end of that range. Within 1.5 eV of the Fermi level it is lowest (0.52) at −0.05 eV.", "The remaining notes are on the crystal's structure and ground state.", "The magnetic order is undecided, since the lowest states are too close to rank with confidence."]}, "run_times": {"this_property": ["Our DFT code, r²SCAN single point with density of states, 8 runs (5 atoms, 1,452-point k-mesh for the density of states, spin-polarised): from 41 s (6×6×6 k-mesh) to 64 s (810 k-points) on 16 vCPUs (AMD EPYC), summing to 6.7 min.", "Of these, the runs added for the analysis of the shells (methods run: r²SCAN) used 54 vCPU-minutes.", "Of these, the runs added for the analysis of the Fermi level (methods run: r²SCAN) used 53 vCPU-minutes.", "A calculation may also rest on runs that weren't added for it."]}}